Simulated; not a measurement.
{"series": "Responses to fields and strains: ZnO with 8 Li on cation sites and 8 X on cation sites, in a cell of 48 formula units, stress-free", "what_changes": "the element X", "about": "These values are gathered from the members' own records, and the series may have further members that aren't given here. A pair of members is compared in the methods that have both. The methods disagree on it if two put it in opposite orders, each by more than any stated margin, and it's otherwise too close to tell if one is within that margin. Signs are counted likewise. A percentage is null where the mean size is within the margin. Agreement between methods doesn't show that they're right.", "quantities": [{"quantity": "the wurtzite phase's static permittivity along c", "methods_and_checks": ["DFT, for one domain at 0 K, from structures that the learned potential PET-MAD proposed. Each functional has its own relaxations. Against measurements, the static permittivity of stress-free cells in r²SCAN+rVV10 had errors of +12 to +18% (2 values) in ZnO and its alloys."], "members": [{"member": "B", "r²SCAN+rVV10": 9.79, "r²SCAN": 9.87, "PBEsol": 10.6, "LDA": 10.36, "HSE06": 9.69}, {"member": "Al", "r²SCAN+rVV10": 9.16, "r²SCAN": 9.31, "PBEsol": 10.03, "LDA": 9.45, "HSE06": 9.11}, {"member": "Ga", "r²SCAN+rVV10": 9.48, "r²SCAN": 9.59, "PBEsol": 10.55, "LDA": 9.94, "HSE06": 9.24}, {"member": "In", "note": "Its own record lists a doubt. In PBEsol and LDA the wurtzite phase's gap is under 0.6 eV, where a functional's error in the gap can weigh heavily on the responses.", "r²SCAN+rVV10": 12.8, "r²SCAN": 13.03, "PBEsol": 14.83, "LDA": 13.78, "HSE06": 14.13}, {"member": "Sc", "r²SCAN+rVV10": 13.44, "r²SCAN": 13.8, "PBEsol": 14.94, "LDA": 13.8, "HSE06": 13.69}, {"member": "Y", "r²SCAN+rVV10": 12.67, "r²SCAN": 12.93, "PBEsol": 13.84, "LDA": 12.88, "HSE06": 12.93}], "agreement": {"margin": 0.05, "all methods": {"on_each_member's_sign": {"agree": 6, "disagree": 0}, "on_each_pair's_order": {"agree": 13, "disagree": 1, "too_close_to_tell": 1}}, "r²SCAN against r²SCAN+rVV10": {"on_each_member's_sign": {"agree": 6, "disagree": 0}, "on_each_pair's_order": {"agree": 15, "disagree": 0}, "mean_difference": 0.198, "mean_absolute_difference_as_percent_of_the_mean_size": 1.8, "mean_absolute_difference_in_changes_between_members_as_percent_of_their_mean_size": 5.6}, "PBEsol against r²SCAN+rVV10": {"on_each_member's_sign": {"agree": 6, "disagree": 0}, "on_each_pair's_order": {"agree": 14, "disagree": 0, "too_close_to_tell": 1}, "mean_difference": 1.24, "mean_absolute_difference_as_percent_of_the_mean_size": 11.1, "mean_absolute_difference_in_changes_between_members_as_percent_of_their_mean_size": 23.6}, "LDA against r²SCAN+rVV10": {"on_each_member's_sign": {"agree": 6, "disagree": 0}, "on_each_pair's_order": {"agree": 14, "disagree": 0, "too_close_to_tell": 1}, "mean_difference": 0.478, "mean_absolute_difference_as_percent_of_the_mean_size": 4.3, "mean_absolute_difference_in_changes_between_members_as_percent_of_their_mean_size": 14.0}, "HSE06 against r²SCAN+rVV10": {"on_each_member's_sign": {"agree": 6, "disagree": 0}, "on_each_pair's_order": {"agree": 14, "disagree": 1}, "mean_difference": 0.242, "mean_absolute_difference_as_percent_of_the_mean_size": 3.3, "mean_absolute_difference_in_changes_between_members_as_percent_of_their_mean_size": 27.0}}}, {"quantity": "the wurtzite phase's e33, in C/m²", "methods_and_checks": ["DFT, for one domain at 0 K, from structures that the learned potential PET-MAD proposed. Each functional has its own relaxations. Against measurements, the constants e of stress-free cells in r²SCAN+rVV10 had errors of +9 to +43% (3 values) in ZnO and its alloys."], "members": [{"member": "B", "r²SCAN+rVV10": 1.35, "r²SCAN": 1.22, "PBEsol": 1.2, "LDA": 1.2, "HSE06": 1.05}, {"member": "Al", "r²SCAN+rVV10": 1.32, "r²SCAN": 1.22, "PBEsol": 1.23, "LDA": 1.35, "HSE06": 1.1}, {"member": "Ga", "r²SCAN+rVV10": 1.33, "r²SCAN": 1.24, "PBEsol": 1.22, "LDA": 1.33, "HSE06": 1.11}, {"member": "In", "note": "Its own record lists a doubt. In PBEsol and LDA the wurtzite phase's gap is under 0.6 eV, where a functional's error in the gap can weigh heavily on the responses.", "r²SCAN+rVV10": 2.22, "r²SCAN": 2.08, "PBEsol": 1.95, "LDA": 2.13, "HSE06": 1.56}, {"member": "Sc", "r²SCAN+rVV10": 2.29, "r²SCAN": 2.28, "PBEsol": 2.34, "LDA": 2.27, "HSE06": 2.3}, {"member": "Y", "r²SCAN+rVV10": 1.67, "r²SCAN": 1.6, "PBEsol": 1.59, "LDA": 1.6, "HSE06": 1.53}], "agreement": {"margin": 0.015, "all methods": {"on_each_member's_sign": {"agree": 6, "disagree": 0}, "on_each_pair's_order": {"agree": 12, "disagree": 3}}, "r²SCAN against r²SCAN+rVV10": {"on_each_member's_sign": {"agree": 6, "disagree": 0}, "on_each_pair's_order": {"agree": 12, "disagree": 1, "too_close_to_tell": 2}, "mean_difference": -0.09, "mean_absolute_difference_as_percent_of_the_mean_size": 5.3, "mean_absolute_difference_in_changes_between_members_as_percent_of_their_mean_size": 10.7}, "PBEsol against r²SCAN+rVV10": {"on_each_member's_sign": {"agree": 6, "disagree": 0}, "on_each_pair's_order": {"agree": 12, "disagree": 2, "too_close_to_tell": 1}, "mean_difference": -0.108, "mean_absolute_difference_as_percent_of_the_mean_size": 7.4, "mean_absolute_difference_in_changes_between_members_as_percent_of_their_mean_size": 23.3}, "LDA against r²SCAN+rVV10": {"on_each_member's_sign": {"agree": 6, "disagree": 0}, "on_each_pair's_order": {"agree": 12, "disagree": 2, "too_close_to_tell": 1}, "mean_difference": -0.05, "mean_absolute_difference_as_percent_of_the_mean_size": 3.5, "mean_absolute_difference_in_changes_between_members_as_percent_of_their_mean_size": 15.6}, "HSE06 against r²SCAN+rVV10": {"on_each_member's_sign": {"agree": 6, "disagree": 0}, "on_each_pair's_order": {"agree": 12, "disagree": 2, "too_close_to_tell": 1}, "mean_difference": -0.255, "mean_absolute_difference_as_percent_of_the_mean_size": 15.2, "mean_absolute_difference_in_changes_between_members_as_percent_of_their_mean_size": 48.9}}}, {"quantity": "the wurtzite phase's d33 with its plane clamped, in pm/V", "methods_and_checks": ["DFT, for one domain at 0 K, from structures that the learned potential PET-MAD proposed. Each functional has its own relaxations. Against measurements, the constants d of stress-free cells in r²SCAN+rVV10 had errors of +71 to +122% (2 values) in ZnO and its alloys."], "members": [{"member": "B", "r²SCAN+rVV10": 8.92, "r²SCAN": 8.15, "PBEsol": 8.12, "LDA": 7.57, "HSE06": 7.16}, {"member": "Al", "r²SCAN+rVV10": 7.28, "r²SCAN": 6.83, "PBEsol": 7.15, "LDA": 7.15, "HSE06": 6.33}, {"member": "Ga", "r²SCAN+rVV10": 7.36, "r²SCAN": 6.94, "PBEsol": 7.04, "LDA": 7.0, "HSE06": 6.36}, {"member": "In", "note": "Its own record lists a doubt. In PBEsol and LDA the wurtzite phase's gap is under 0.6 eV, where a functional's error in the gap can weigh heavily on the responses.", "r²SCAN+rVV10": 17.93, "r²SCAN": 16.88, "PBEsol": 15.5, "LDA": 15.49, "HSE06": 12.6}, {"member": "Sc", "r²SCAN+rVV10": 17.78, "r²SCAN": 18.59, "PBEsol": 20.08, "LDA": 16.52, "HSE06": 21.19}, {"member": "Y", "r²SCAN+rVV10": 10.87, "r²SCAN": 10.56, "PBEsol": 10.72, "LDA": 9.63, "HSE06": 10.57}], "agreement": {"margin": 0.05, "all methods": {"on_each_member's_sign": {"agree": 6, "disagree": 0}, "on_each_pair's_order": {"agree": 13, "disagree": 2}}, "r²SCAN against r²SCAN+rVV10": {"on_each_member's_sign": {"agree": 6, "disagree": 0}, "on_each_pair's_order": {"agree": 14, "disagree": 1}, "mean_difference": -0.365, "mean_absolute_difference_as_percent_of_the_mean_size": 5.4, "mean_absolute_difference_in_changes_between_members_as_percent_of_their_mean_size": 12.4}, "PBEsol against r²SCAN+rVV10": {"on_each_member's_sign": {"agree": 6, "disagree": 0}, "on_each_pair's_order": {"agree": 13, "disagree": 2}, "mean_difference": -0.255, "mean_absolute_difference_as_percent_of_the_mean_size": 8.7, "mean_absolute_difference_in_changes_between_members_as_percent_of_their_mean_size": 29.9}, "LDA against r²SCAN+rVV10": {"on_each_member's_sign": {"agree": 6, "disagree": 0}, "on_each_pair's_order": {"agree": 13, "disagree": 2}, "mean_difference": -1.13, "mean_absolute_difference_as_percent_of_the_mean_size": 9.7, "mean_absolute_difference_in_changes_between_members_as_percent_of_their_mean_size": 16.8}, "HSE06 against r²SCAN+rVV10": {"on_each_member's_sign": {"agree": 6, "disagree": 0}, "on_each_pair's_order": {"agree": 13, "disagree": 1, "too_close_to_tell": 1}, "mean_difference": -0.988, "mean_absolute_difference_as_percent_of_the_mean_size": 18.2, "mean_absolute_difference_in_changes_between_members_as_percent_of_their_mean_size": 55.7}}}, {"quantity": "the wurtzite phase's thickness coupling kt², in %", "methods_and_checks": ["DFT, for one domain at 0 K, from structures that the learned potential PET-MAD proposed. Each functional has its own relaxations. This quantity wasn't checked against measurements in ZnO."], "members": [{"member": "B", "r²SCAN+rVV10": 12.2, "r²SCAN": 10.2, "PBEsol": 9.4, "LDA": 9.0, "HSE06": 8.0}, {"member": "Al", "r²SCAN+rVV10": 10.6, "r²SCAN": 9.2, "PBEsol": 9.0, "LDA": 10.4, "HSE06": 7.9}, {"member": "Ga", "r²SCAN+rVV10": 10.5, "r²SCAN": 9.2, "PBEsol": 8.4, "LDA": 9.6, "HSE06": 8.0}, {"member": "In", "note": "Its own record lists a doubt. In PBEsol and LDA the wurtzite phase's gap is under 0.6 eV, where a functional's error in the gap can weigh heavily on the responses.", "r²SCAN+rVV10": 26.0, "r²SCAN": 23.3, "PBEsol": 18.7, "LDA": 21.2, "HSE06": 13.6}, {"member": "Sc", "r²SCAN+rVV10": 25.5, "r²SCAN": 25.8, "PBEsol": 26.2, "LDA": 23.5, "HSE06": 28.7}, {"member": "Y", "r²SCAN+rVV10": 14.0, "r²SCAN": 12.9, "PBEsol": 12.2, "LDA": 11.9, "HSE06": 12.4}], "agreement": {"margin": 0.15, "all methods": {"on_each_member's_sign": {"agree": 6, "disagree": 0}, "on_each_pair's_order": {"agree": 11, "disagree": 3, "too_close_to_tell": 1}}, "r²SCAN against r²SCAN+rVV10": {"on_each_member's_sign": {"agree": 6, "disagree": 0}, "on_each_pair's_order": {"agree": 13, "disagree": 1, "too_close_to_tell": 1}, "mean_difference": -1.37, "mean_absolute_difference_as_percent_of_the_mean_size": 8.9, "mean_absolute_difference_in_changes_between_members_as_percent_of_their_mean_size": 14.4}, "PBEsol against r²SCAN+rVV10": {"on_each_member's_sign": {"agree": 6, "disagree": 0}, "on_each_pair's_order": {"agree": 13, "disagree": 1, "too_close_to_tell": 1}, "mean_difference": -2.48, "mean_absolute_difference_as_percent_of_the_mean_size": 16.5, "mean_absolute_difference_in_changes_between_members_as_percent_of_their_mean_size": 35.4}, "LDA against r²SCAN+rVV10": {"on_each_member's_sign": {"agree": 6, "disagree": 0}, "on_each_pair's_order": {"agree": 11, "disagree": 3, "too_close_to_tell": 1}, "mean_difference": -2.2, "mean_absolute_difference_as_percent_of_the_mean_size": 13.4, "mean_absolute_difference_in_changes_between_members_as_percent_of_their_mean_size": 24.2}, "HSE06 against r²SCAN+rVV10": {"on_each_member's_sign": {"agree": 6, "disagree": 0}, "on_each_pair's_order": {"agree": 11, "disagree": 1, "too_close_to_tell": 3}, "mean_difference": -3.37, "mean_absolute_difference_as_percent_of_the_mean_size": 26.9, "mean_absolute_difference_in_changes_between_members_as_percent_of_their_mean_size": 69.4}}}, {"quantity": "the wurtzite phase's C33, in GPa", "methods_and_checks": ["DFT, for one domain at 0 K, from structures that the learned potential PET-MAD proposed. Each functional has its own relaxations. Against measurements, the stiffness of stress-free cells in r²SCAN+rVV10 had errors of −19 to +14% (5 values) in ZnO and its alloys."], "members": [{"member": "B", "r²SCAN+rVV10": 151.0, "r²SCAN": 150.0, "PBEsol": 148.0, "LDA": 159.0, "HSE06": 146.0}, {"member": "Al", "r²SCAN+rVV10": 181.0, "r²SCAN": 179.0, "PBEsol": 173.0, "LDA": 189.0, "HSE06": 174.0}, {"member": "Ga", "r²SCAN+rVV10": 181.0, "r²SCAN": 179.0, "PBEsol": 174.0, "LDA": 190.0, "HSE06": 175.0}, {"member": "In", "note": "Its own record lists a doubt. In PBEsol and LDA the wurtzite phase's gap is under 0.6 eV, where a functional's error in the gap can weigh heavily on the responses.", "r²SCAN+rVV10": 124.0, "r²SCAN": 123.0, "PBEsol": 126.0, "LDA": 137.0, "HSE06": 124.0}, {"member": "Sc", "r²SCAN+rVV10": 129.0, "r²SCAN": 123.0, "PBEsol": 117.0, "LDA": 137.0, "HSE06": 109.0}, {"member": "Y", "r²SCAN+rVV10": 154.0, "r²SCAN": 152.0, "PBEsol": 149.0, "LDA": 166.0, "HSE06": 145.0}], "agreement": {"margin": 1.5, "all methods": {"on_each_member's_sign": {"agree": 6, "disagree": 0}, "on_each_pair's_order": {"agree": 12, "disagree": 1, "too_close_to_tell": 2}}, "r²SCAN against r²SCAN+rVV10": {"on_each_member's_sign": {"agree": 6, "disagree": 0}, "on_each_pair's_order": {"agree": 13, "disagree": 0, "too_close_to_tell": 2}, "mean_difference": -2.33, "mean_absolute_difference_as_percent_of_the_mean_size": 1.5, "mean_absolute_difference_in_changes_between_members_as_percent_of_their_mean_size": 6.3}, "PBEsol against r²SCAN+rVV10": {"on_each_member's_sign": {"agree": 6, "disagree": 0}, "on_each_pair's_order": {"agree": 12, "disagree": 1, "too_close_to_tell": 2}, "mean_difference": -5.5, "mean_absolute_difference_as_percent_of_the_mean_size": 4.0, "mean_absolute_difference_in_changes_between_members_as_percent_of_their_mean_size": 19.6}, "LDA against r²SCAN+rVV10": {"on_each_member's_sign": {"agree": 6, "disagree": 0}, "on_each_pair's_order": {"agree": 13, "disagree": 0, "too_close_to_tell": 2}, "mean_difference": 9.67, "mean_absolute_difference_as_percent_of_the_mean_size": 6.3, "mean_absolute_difference_in_changes_between_members_as_percent_of_their_mean_size": 8.6}, "HSE06 against r²SCAN+rVV10": {"on_each_member's_sign": {"agree": 6, "disagree": 0}, "on_each_pair's_order": {"agree": 12, "disagree": 1, "too_close_to_tell": 2}, "mean_difference": -7.83, "mean_absolute_difference_as_percent_of_the_mean_size": 5.1, "mean_absolute_difference_in_changes_between_members_as_percent_of_their_mean_size": 25.5}}}]}